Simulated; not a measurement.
{"material": "amorphous SiO₂/largely crystalline HfO₂ with an oxide layer of 50% Mg and 50% Sr", "family": "dipole layers between amorphous silica and largely crystalline hafnia", "design": {"dopant": "Mg", "codopant": "Sr", "share": 50}, "added_cations_1e14_per_cm2": {"Mg": 3.63, "Sr": 3.63}, "method": "Learned potentials made this structure. NEP89 quenched the two films, and PET-MAD relaxed them, and then, with every mass set to 25 u, melted the middle of the stack at 5000 K, held it at 3200 K for 4.5 ps, cooled it to 1400 K in 9 ps and then to 100 K, and relaxed it. r²SCAN at 500 eV (PAW, Γ point, dipole correction) then relaxed it for up to 12 steps, towards 0.12 eV/Å. Atoms tagged 0 stayed where the potentials put them, and those tagged 2 moved as one body. The undoped stacks' and crystalline oxides' values were calculated beforehand in the DFT code, with the same PAW files. A threshold shift is the vacuum step of a blank, which is the same stack with a layer of HfO₂, less this stack's.", "check_against_measurements": "This method missed its check: for six elements, differences between mean shifts were 0.32 V off, where 0.25 was allowed and predicting no change gives 0.44. That supports a large change's direction, and not its size. The other quantities are unchecked. Measured with Sr alone, in other stacks: the most negative of five caps of unknown dose (Kirsch et al., Applied Physics Letters, 2008), whose shifts were 0.25 to 0.6 V in size (Sivasubramani et al., VLSI Symposium 2007).", "limits": "There is no silicon channel, gate metal or fixed charge, and the layer was put at the interface by hand. The potentials have no explicit long-range electrostatics. PET-MAD's energies favour large dipoles more than r²SCAN's do, so it probably exaggerates differences between layers. The slab's free faces can set its gap. The melt's height is fixed by an assumed volume for each oxide, which the added thickness mostly repeats.", "note": "This is one small glass. Its step scatters from glass to glass by 0.6 to 1.2 V, depending on the layer, so only the mean of many is a prediction. A state's shares are as the DFT code divides it among the atoms, and another division would give other shares.", "zero_of_the_shifts": "The blank only adds HfO₂ to HfO₂, which should shift nothing, yet its vacuum step lies 0.26 ± 0.05 V from that of the stack with no layer, for an unknown cause. So the zero of these shifts is unsure by about that much, and those from the blank were mostly more negative than the measured ones.", "threshold_shift_of_all_cells_V": {"mean": -0.717, "standard_error": 0.08, "cells": 128, "mean_from_the_stack_with_no_layer": -0.452}, "r2SCAN": {"vacuum_step_hafnia_less_silica_eV": -0.728, "slab_gap_eV": 4.342, "highest_filled_state_shares": {"Si": 0.0, "O": 0.95, "Hf": 0.05, "Mg": 0.0, "Sr": 0.0}, "lowest_empty_state_shares": {"Si": 0.09, "O": 0.56, "Hf": 0.16, "Mg": 0.14, "Sr": 0.04}, "threshold_shift_V": -1.293, "largest_force_left_eV_per_angstrom": 0.454, "dopants": {"Mg": {"effective_coordination_number": 3.79, "oxygen_bond_angstrom": 1.964, "share_of_its_oxygens_on_Si": 0.73, "share_of_its_oxygens_on_Hf": 0.47}, "Sr": {"effective_coordination_number": 5.28, "oxygen_bond_angstrom": 2.515, "share_of_its_oxygens_on_Si": 0.67, "share_of_its_oxygens_on_Hf": 0.67}}, "Si_O_Si_bridges": 36, "oxygens_on_one_Si": 24, "O_O_bonds": 0}, "structure_from_the_learned_potentials": {"cell_angstrom": [10.5, 10.5, 29.0], "elements": "Si O Si O Si O Si Si O O O Si O Si O O O Si O O O O Si O Si O O O O Si O O O O O O Si Si Si Si Si O O O O O Si O O O O O O O O O Si O O O Si Si O O O Si O Si O O Si Si O O Hf Hf O O Hf O Hf O O O O Hf Hf O Hf O Hf O O Hf O O O O O Hf O Hf O O O O Hf O O O O Hf O O Hf O O Hf Hf O O Hf O Hf Hf O Hf O O O Hf O O O Hf O O O O O O Hf Hf O O Mg O Mg Sr O O O Sr O O Mg Sr Mg Sr O", "tags": "0101000011111101111111011001100100101110100001111000001000010100110100101212211221211221122211122111212111112212111122111222121212212212221212221111111111111111", "positions_angstrom": [[3.743, 9.258, 7.426], [9.794, 5.903, 17.794], [0.996, 9.025, 6.585], [4.784, 3.831, 11.159], [5.669, 6.847, 7.592], [3.729, 0.395, 7.64], [1.188, 6.043, 6.265], [9.689, 3.949, 6.034], [7.269, 10.212, 15.857], [3.704, 10.108, 12.448], [9.418, 9.63, 12.647], [8.705, 1.648, 9.42], [1.898, 6.872, 10.022], [1.876, 5.274, 10.419], [6.398, 7.084, 9.017], [6.805, 8.841, 12.916], [3.089, 5.474, 14.466], [2.681, 6.265, 13.15], [0.358, 4.784, 10.1], [9.074, 0.869, 10.737], [5.458, 7.414, 15.04], [3.34, 1.737, 10.825], [3.985, 4.706, 6.387], [9.279, 3.961, 12.336], [5.568, 3.325, 12.487], [5.349, 4.508, 5.461], [6.988, 3.467, 7.294], [8.596, 3.235, 9.793], [4.838, 1.925, 13.074], [10.188, 5.199, 8.699], [9.614, 4.097, 7.661], [9.332, 10.458, 17.772], [8.946, 6.193, 8.984], [3.477, 3.138, 6.625], [2.282, 5.211, 11.976], [4.702, 2.614, 8.707], [10.171, 4.966, 16.535], [8.355, 8.43, 12.602], [3.898, 3.068, 10.056], [4.295, 1.884, 7.322], [8.172, 3.887, 11.206], [2.595, 9.152, 6.277], [4.532, 5.652, 7.637], [8.241, 4.316, 5.328], [0.747, 9.041, 8.195], [2.795, 4.194, 9.623], [2.891, 10.133, 16.063], [9.047, 7.304, 13.525], [3.838, 7.368, 12.646], [8.18, 1.117, 6.29], [0.695, 7.567, 5.918], [9.844, 1.242, 8.3], [0.072, 10.287, 6.096], [0.232, 5.026, 5.448], [1.236, 9.231, 10.643], [2.716, 5.594, 5.861], [6.854, 4.629, 6.143], [5.634, 1.477, 6.51], [7.288, 1.22, 8.701], [7.016, 2.924, 11.868], [9.772, 1.103, 6.648], [8.839, 10.173, 16.191], [5.046, 8.304, 7.089], [3.22, 8.6, 8.819], [7.476, 5.396, 10.95], [7.728, 6.673, 9.949], [6.85, 6.189, 6.653], [1.727, 8.373, 9.373], [0.929, 5.877, 7.876], [10.278, 2.436, 5.85], [3.406, 1.226, 12.4], [7.044, 1.832, 7.205], [9.447, 8.733, 15.836], [2.993, 3.061, 21.659], [5.134, 1.39, 18.235], [1.744, 6.553, 23.245], [5.847, 4.808, 23.669], [0.386, 5.984, 15.469], [8.293, 9.878, 19.445], [0.597, 4.804, 23.672], [1.744, 3.055, 23.245], [6.468, 2.867, 18.624], [8.242, 3.055, 21.659], [6.009, 4.679, 16.431], [2.004, 0.994, 16.212], [9.656, 8.303, 22.141], [6.994, 3.056, 23.246], [1.462, 7.388, 13.184], [0.204, 1.695, 17.252], [0.6, 8.304, 23.666], [4.406, 8.307, 22.141], [5.521, 10.057, 21.856], [4.222, 4.801, 20.095], [5.359, 4.781, 18.391], [4.22, 8.404, 20.002], [0.599, 1.306, 23.668], [8.241, 6.558, 21.659], [9.068, 1.33, 20.046], [1.762, 4.951, 19.295], [4.99, 8.674, 13.688], [3.04, 4.809, 23.617], [8.726, 6.564, 19.336], [0.27, 6.552, 21.856], [8.781, 4.479, 15.834], [1.79, 8.231, 19.154], [3.652, 10.108, 17.612], [2.898, 9.77, 19.562], [9.544, 8.332, 20.091], [0.272, 3.056, 21.855], [2.99, 10.055, 21.658], [8.299, 7.936, 10.913], [9.657, 4.804, 22.142], [1.362, 1.701, 18.907], [7.459, 2.332, 14.608], [7.32, 3.105, 16.368], [3.873, 3.215, 18.036], [8.291, 1.309, 23.617], [1.743, 10.054, 23.242], [0.302, 7.791, 14.834], [6.471, 0.046, 18.803], [3.956, 1.25, 19.941], [9.657, 1.306, 22.141], [5.848, 1.306, 23.671], [6.992, 6.556, 23.244], [8.302, 3.176, 19.575], [3.041, 8.306, 23.616], [2.889, 6.568, 19.497], [3.041, 1.307, 23.61], [4.303, 10.086, 15.109], [8.288, 4.807, 23.614], [4.406, 4.807, 22.142], [7.149, 5.226, 19.162], [8.292, 8.306, 23.617], [8.241, 10.057, 21.66], [2.579, 3.186, 19.561], [5.52, 3.056, 21.857], [2.991, 6.556, 21.659], [5.849, 8.308, 23.668], [5.462, 1.924, 16.348], [0.268, 10.055, 21.855], [7.595, 8.074, 18.602], [4.409, 1.306, 22.14], [6.995, 10.056, 23.246], [5.52, 6.558, 21.854], [4.25, 6.423, 17.995], [4.94, 5.582, 15.051], [1.949, 8.902, 15.573], [9.868, 9.673, 10.758], [5.712, 8.476, 17.292], [5.614, 4.464, 13.591], [8.913, 2.683, 17.695], [2.166, 1.719, 13.256], [7.946, 5.272, 13.825], [9.496, 4.684, 20.088], [9.759, 0.881, 15.551], [6.058, 0.943, 14.845], [9.507, 1.633, 13.204], [2.375, 8.759, 12.104], [2.82, 3.067, 15.208], [0.663, 3.612, 16.621]]}, "structure_after_r2SCAN": {"cell_angstrom": [10.5, 10.5, 29.0], "elements": "Si O Si O Si O Si Si O O O Si O Si O O O Si O O O O Si O Si O O O O Si O O O O O O Si Si Si Si Si O O O O O Si O O O O O O O O O Si O O O Si Si O O O Si O Si O O Si Si O O Hf Hf O O Hf O Hf O O O O Hf Hf O Hf O Hf O O Hf O O O O O Hf O Hf O O O O Hf O O O O Hf O O Hf O O Hf Hf O O Hf O Hf Hf O Hf O O O Hf O O O Hf O O O O O O Hf Hf O O Mg O Mg Sr O O O Sr O O Mg Sr Mg Sr O", "tags": "0101000011111101111111011001100100101110100001111000001000010100110100101212211221211221122211122111212111112212111122111222121212212212221212221111111111111111", "positions_angstrom": [[3.743, 9.258, 7.426], [9.16, 5.74, 17.969], [0.996, 9.025, 6.585], [4.791, 3.861, 11.089], [5.669, 6.847, 7.592], [3.729, 0.395, 7.64], [1.188, 6.043, 6.265], [9.689, 3.949, 6.034], [6.467, 9.881, 15.292], [3.709, 10.207, 12.527], [9.12, 9.477, 12.686], [8.708, 1.589, 9.436], [1.851, 6.892, 9.988], [1.846, 5.317, 10.422], [6.398, 7.084, 9.017], [6.576, 8.386, 12.887], [2.666, 5.417, 14.534], [2.416, 6.326, 13.248], [0.337, 4.779, 10.106], [9.019, 0.743, 10.728], [5.176, 7.208, 15.33], [3.221, 1.814, 10.822], [3.985, 4.706, 6.387], [9.224, 3.835, 12.422], [5.481, 3.389, 12.468], [5.349, 4.508, 5.461], [6.988, 3.467, 7.294], [8.601, 3.164, 9.852], [4.716, 2.015, 13.018], [10.188, 5.199, 8.699], [9.614, 4.097, 7.661], [8.236, 10.082, 17.58], [8.946, 6.193, 8.984], [3.477, 3.138, 6.625], [2.223, 5.321, 11.982], [4.702, 2.614, 8.707], [9.36, 4.791, 16.689], [8.121, 8.232, 12.536], [3.858, 3.098, 10.032], [4.295, 1.884, 7.322], [8.17, 3.854, 11.242], [2.595, 9.152, 6.277], [4.532, 5.652, 7.637], [8.241, 4.316, 5.328], [0.747, 9.041, 8.195], [2.779, 4.25, 9.616], [2.1, 9.922, 16.113], [8.897, 7.052, 13.301], [3.629, 7.436, 12.97], [8.18, 1.117, 6.29], [0.695, 7.567, 5.918], [9.844, 1.242, 8.3], [0.072, 10.287, 6.096], [0.232, 5.026, 5.448], [1.221, 9.222, 10.723], [2.716, 5.594, 5.861], [6.854, 4.629, 6.143], [5.634, 1.477, 6.51], [7.288, 1.22, 8.701], [6.966, 2.934, 11.946], [9.772, 1.103, 6.648], [7.983, 9.803, 15.956], [5.046, 8.304, 7.089], [3.22, 8.6, 8.819], [7.488, 5.346, 10.927], [7.707, 6.627, 9.925], [6.85, 6.189, 6.653], [1.727, 8.414, 9.414], [0.929, 5.877, 7.876], [10.278, 2.436, 5.85], [3.295, 1.286, 12.399], [7.044, 1.832, 7.205], [8.65, 8.381, 15.616], [1.949, 2.665, 21.676], [4.238, 1.036, 18.262], [0.7, 6.157, 23.263], [4.803, 4.412, 23.687], [-0.427, 5.69, 15.5], [7.362, 9.494, 19.364], [-0.447, 4.408, 23.689], [0.7, 2.659, 23.263], [5.493, 2.551, 18.796], [7.198, 2.659, 21.677], [4.9, 4.25, 16.452], [1.224, 0.812, 16.135], [8.612, 7.907, 22.159], [5.95, 2.66, 23.263], [1.189, 7.422, 13.298], [-0.668, 1.396, 17.164], [-0.444, 7.908, 23.683], [3.362, 7.911, 22.158], [4.477, 9.661, 21.873], [3.212, 4.371, 20.109], [4.342, 4.419, 18.419], [3.188, 8.034, 20.004], [-0.445, 0.91, 23.686], [7.197, 6.162, 21.676], [8.147, 0.914, 20.034], [0.769, 4.483, 19.348], [4.963, 8.582, 14.068], [1.996, 4.413, 23.635], [7.771, 6.21, 19.333], [-0.774, 6.156, 21.873], [7.849, 4.467, 16.156], [0.773, 7.889, 19.186], [2.736, 9.877, 17.7], [1.864, 9.442, 19.588], [8.547, 7.968, 20.112], [-0.772, 2.66, 21.873], [1.947, 9.659, 21.675], [8.208, 7.912, 10.854], [8.613, 4.408, 22.16], [0.427, 1.236, 18.85], [6.881, 2.27, 14.719], [6.49, 2.959, 16.457], [2.915, 2.792, 18.004], [7.247, 0.913, 23.634], [0.699, 9.658, 23.26], [-0.259, 7.532, 14.837], [5.503, -0.347, 18.862], [2.997, 0.899, 19.977], [8.613, 0.91, 22.159], [4.805, 0.91, 23.688], [5.949, 6.16, 23.262], [7.352, 2.715, 19.61], [1.997, 7.91, 23.633], [1.786, 6.179, 19.533], [1.997, 0.911, 23.628], [3.491, 9.72, 15.226], [7.244, 4.411, 23.631], [3.362, 4.411, 22.16], [6.152, 5.014, 18.958], [7.248, 7.91, 23.635], [7.197, 9.661, 21.678], [1.644, 2.745, 19.573], [4.476, 2.66, 21.874], [1.948, 6.16, 21.676], [4.806, 7.912, 23.686], [4.851, 1.533, 16.427], [-0.776, 9.659, 21.873], [6.698, 7.742, 18.518], [3.365, 0.91, 22.157], [5.951, 9.66, 23.264], [4.476, 6.162, 21.872], [3.129, 6.011, 18.046], [4.549, 5.434, 14.98], [1.105, 8.672, 15.832], [9.777, 9.527, 10.844], [4.539, 7.986, 17.663], [5.48, 4.564, 13.532], [8.018, 2.316, 17.71], [2.111, 1.765, 13.329], [7.813, 5.118, 13.908], [8.427, 4.302, 20.091], [8.971, 0.528, 15.468], [5.405, 0.97, 14.715], [8.819, 1.436, 13.177], [2.297, 8.88, 12.349], [2.122, 3.056, 15.403], [-0.261, 3.352, 16.672]]}, "run_times": ["melt and quench of 2 cells with the learned potential PET-MAD, 64 runs (160 atoms): 1,977 to 6,755 s each on 4 vCPUs (AMD EPYC, Intel Xeon).", "r²SCAN relaxation, 128 runs (160 atoms): 87 to 1,146 s each on 16 vCPUs (AMD EPYC, Intel Xeon).", "HSE06 single point, 4 runs (160 atoms): 406 to 487 s each on 16 vCPUs (AMD EPYC)."]}